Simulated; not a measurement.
{"formula": "Ag2Sc2GeO6", "space_group": "C2/m", "property": "band gap", "method": {"name": "HSE06, without phonons or spin–orbit coupling, but for the values that name the coupling", "program": "dft", "known_error": "In our tests on 80 compounds of Cu or Ag, HSE06 missed the measured gap by 0.35 eV on average, and was usually too narrow."}, "notes": ["Coordinates of k are in the reciprocal axes of the conventional cell."], "structure": {"cell": {"a": 5.334, "b": 9.336, "c": 6.272, "beta": 99.34}, "sites": [["Ag", "4g", 0, 0.1589, 0], ["Sc", "4h", 0, 0.3379, 0.5], ["Ge", "2c", 0, 0, 0.5], ["O", "4i", 0.3304, 0, 0.6522], ["O", "8j", 0.1175, 0.1554, 0.3346]], "relaxed_in": "r²SCAN", "starting_structure": "a calculated one from the Alexandria database"}, "values": {"band_gap_eV": 3.33, "gap_type": "indirect", "valence_top_at": "zone-boundary point k = (0, 0, 0.5)", "conduction_bottom_at": "Γ", "least_direct_gap_eV": 3.66, "least_direct_gap_at": "Γ", "band_gap_with_spin_orbit_eV": 3.31}, "ground_state": {"method": "r²SCAN", "program": "dft", "energy_above_hull_meV_per_atom": 88, "band_gap_eV": 2.35, "magnetic_order": "none"}, "notes_on_the_results": {"notes": ["The gap with spin–orbit coupling is HSE06's, less the 0.02 eV that the coupling takes from the gap in r²SCAN on this structure."]}, "run_times": {"this_property": ["HSE06 single point with band energies (11 atoms, 75 k-points, bands at 2 k-points): 17 s on 16 vCPUs (AMD EPYC).", "r²SCAN+SOC single point with band energies (11 atoms, 75 k-points, with a search for the band edges over many further k-points): 10 s on 16 vCPUs (AMD EPYC).", "Together these used 7.2 vCPU-minutes.", "Of these, the runs added for a study of the band edges with spin–orbit coupling (methods run: r²SCAN+SOC) used 2.7 vCPU-minutes.", "A calculation may also rest on runs that weren't added for it."]}}